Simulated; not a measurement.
{"formula": "LiCrV(PO4)2(OH)2", "space_group": "P1", "property": "orbital make-up of the electronic states", "method": {"name": "r²SCAN+U (U = 1 eV on Cr and 1 eV on V), with Löwdin's projections of the states", "program": "our DFT code", "known_error": "In our tests on eleven compounds of Cr to Ni, VASP's U, which acts on other orbitals than our DFT code's, gave the d states 1 to 9 points more of the valence edge, in one made the lowest empty state another band's, and moved the d states' centre up by up to 0.4 eV and the anion's p down by up to 0.6 in the five where those were compared, while another choice of orbitals often changes a share by 10 to 60% of itself."}, "notes": ["Our DFT code projects the states on free atoms' orbitals, made orthogonal by Löwdin's method, and our own script averages over energy, so counts and shares are approximate.", "A shell's centre is the mean energy of the middle 80% of its filled states, over all its element's atoms, and its marks are the means around their 10% and 90% points. Its count includes its share of the bonds, so a formally empty shell has one too.", "What a shell has below the lowest energy that is counted, as in the 2s bands of N, O and F, is left out, so its count can be short.", "Energies are from the valence-band top, and states are counted down to −12 eV. A shell may have gaps between its marks, so its centre is a mean and needn't be a level. Weight in a distant band can pull a mark far out, and the centre too.", "The U lowers the filled states of the shell that it acts on and raises the empty ones, so these figures depend on its size.", "The shares of the highest filled and the lowest empty state are means over any states that are degenerate with them. Those within 0.3 eV can differ, since a flatter band nearby can outweigh that state.", "The rest of the states lies in shells that aren't named, such as most elements' outer s, or in no orbital, as between the atoms. Most metals' empty p shells aren't projected on, so their neighbours' counts and shares take in part of that weight.", "The remaining notes are on the crystal's structure and ground state.", "In our tests on oxides, the gap in r²SCAN with a U missed measured ones by 0.5 eV on average, and was about as often too wide as too narrow.", "r²SCAN+U can choose the wrong magnetic order, or give one to a crystal that really has none."], "caution": "The crystal's structure or ground state is in some doubt; see the notes after the results.", "structure": {"cell": {"a": 5.211, "b": 5.233, "c": 7.251, "alpha": 106.21, "beta": 109.13, "gamma": 98.6}, "sites": [["Li", "1a", -0.0265, -0.0116, -0.0122], ["Cr", "1a", 0.8041, 0.4169, 0.8661], ["V", "1a", 0.8083, 0.4299, 0.3747], ["H", "1a", 0.1454, 0.4482, 0.2034], ["H", "1a", 0.4821, 0.4692, 0.5531], ["P", "1a", 0.1415, 0.0848, 0.6368], ["P", "1a", 0.4775, 0.7671, 0.1033], ["O", "1a", 0.0565, 0.7802, 0.4881], ["O", "1a", 0.105, 0.2739, 0.5052], ["O", "1a", 0.1676, 0.6958, 0.958], ["O", "1a", 0.4465, 0.1568, 0.7837], ["O", "1a", 0.5044, 0.5832, 0.2387], ["O", "1a", 0.5552, 0.0746, 0.2395], ["O", "1a", 0.6833, 0.4825, 0.5989], ["O", "1a", 0.6729, 0.7327, 0.986], ["O", "1a", 0.9496, 0.1089, 0.758], ["O", "1a", 0.9429, 0.3561, 0.139]], "relaxed_in": "r²SCAN+U (U = 1 eV on Cr and 1 eV on V)", "starting_structure": "a calculated one from the Materials Project"}, "values": {"filled_shells": {"Cr 3d": {"electrons_per_atom": 4.0, "centre_eV": -2.34, "lower_mark_eV": -6.0, "upper_mark_eV": -0.3}, "V 3d": {"electrons_per_atom": 2.9, "centre_eV": -3.54, "lower_mark_eV": -7.4, "upper_mark_eV": -0.4}, "H 1s": {"electrons_per_atom": 0.3, "centre_eV": -6.67, "lower_mark_eV": -7.5, "upper_mark_eV": -4.1}, "P 3p": {"electrons_per_atom": 1.0, "centre_eV": -6.09, "lower_mark_eV": -7.2, "upper_mark_eV": -3.2}, "O 2p": {"electrons_per_atom": 5.0, "centre_eV": -3.89, "lower_mark_eV": -7.2, "upper_mark_eV": -1.5}}, "shares_within_0.3_eV_of_the_valence_band_top_percent": {"Cr 3d": 44, "O 2p": 43, "V 3d": 10, "P 3p": 1, "the rest": 3}, "shares_within_0.3_eV_of_the_conduction_band_bottom_percent": {"V 3d": 76, "O 2p": 19, "P 3p": 1, "Cr 3d": 1, "the rest": 3}, "shares_of_the_highest_filled_state_percent": {"Cr 3d": 50, "O 2p": 46, "V 3d": 1, "the rest": 3}, "shares_of_the_lowest_empty_state_percent": {"V 3d": 79, "O 2p": 15, "P 3p": 2, "Cr 3d": 1, "the rest": 3}, "other_spins_edge_below_the_valence_band_top_eV": 1.0, "other_spins_edge_above_the_conduction_band_bottom_eV": 0.84, "top_and_bottom_have_opposite_spins": false}, "ground_state": {"method": "r²SCAN+U", "program": "our DFT code", "energy_above_hull_meV_per_atom": 6, "magnetic_order": "ferromagnetic"}, "notes_on_the_results": {"notes": ["The remaining notes are on the crystal's structure and ground state.", "The gap depends on the magnetic order: on the k-points of the final runs in r²SCAN+U, an order with opposed spins at +0.5 meV per Cr or V atom has a gap about 0.4 eV wider than the given order's.", "The electrons with a U may settle in several states, and this is the lowest that a search found in this cell."]}, "run_times": {"this_property": ["Our DFT code, r²SCAN+U single point with density of states (17 atoms, 120 k-points, 1,296-point k-mesh for the density of states, spin-polarised): 3.3 min on 16 vCPUs (Intel Xeon)."]}}